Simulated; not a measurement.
{"formula": "Rb4NaNp3O12", "space_group": "I4/mmm", "property": "relaxed structure and formation energy", "method": {"name": "r²SCAN+U (U = 1 eV on Np)", "program": "dft", "known_error": "On 18 oxides and halides of Np and Pu in our tests, each left out of the fit of its elements' energies, it missed measured formation enthalpies by 0.04 eV per atom on average, but, partly against estimated enthalpies, it put some halides 0.05 to 0.27 too low."}, "notes": ["A learned potential took the relaxation's first steps, and DFT finished it. No distortion of lower symmetry was looked for, except any that an order of spins or orbitals brings, so the crystal may be unstable against one.", "The values with spin–orbit coupling rest on a further run, with no atom moved and the spins started along c. All the others leave it out.", "The hull is built from a list of measured and predicted phases of these elements, in the same method. Most of those were relaxed by a learned potential and then loosely by DFT, which in a few left the potential's cell as it was.", "The energies of the metals with a U, and of O₂, F₂ and Cl₂, each have a shift that is fitted to measured formation enthalpies.", "A label such as Np1 counts that element's sites, in the structure's order.", "The formation energy is relative to bcc Rb, bcc Na, Np's fitted energy and O₂'s fitted energy.", "The moments on neptunium are the spins alone, without the orbital moment, which opposes the spin and is usually as large or larger. The real moments on neptunium, and their order, may be quite different, or they may vanish.", "Neptunium has no stable isotope, so this crystal is radioactive.", "The formation energy isn't corrected for spin–orbit coupling.", "In our tests on NpO₂ and PuO₂, the gap in r²SCAN+U was 0.9 to 1.4 eV too narrow (against the measured gaps in McCleskey et al., J. Appl. Phys. 113, 013515, 2013).", "With spin–orbit coupling a gap in r²SCAN+U is usually too narrow, so it needn't be nearer the real one than the gap without.", "r²SCAN+U can choose the wrong magnetic order, or give one to a crystal that really has none.", "With a U, an order of the f orbitals can distort a crystal far more than it really does."], "caution": "Some of these results are doubtful; see the notes after them.", "structure": {"cell": {"a": 8.668, "c": 8.65}, "sites": [["Rb", "8f", 0.25, 0.25, 0.25], ["Na", "2a", 0, 0, 0], ["Np", "2b", 0, 0, 0.5], ["Np", "4c", 0, 0.5, 0], ["O", "4d", 0, 0.5, 0.25], ["O", "4e", 0, 0, 0.2843], ["O", "8i", 0.2849, 0, 0], ["O", "8j", 0.2576, 0.5, 0]], "relaxed_in": "r²SCAN+U (U = 1 eV on Np)", "before_relaxation": {"source": "a calculated one from the Alexandria database", "space_group": "Im-3m", "cell": {"a": 8.738}, "sites": [["Rb", "8c", 0.25, 0.25, 0.25], ["Na", "2a", 0, 0, 0], ["Np", "6b", 0, 0.5, 0.5], ["O", "12d", 0.25, 0, 0.5], ["O", "12e", 0.284, 0, 0]]}}, "values": {"formation_energy_eV_per_atom": -2.645, "energy_above_hull_meV_per_atom": 0, "band_gap_eV": 1.55, "density_g_per_cm3": 6.48, "volume_Å3_per_atom": 16.25, "magnetic_order": "antiferromagnetic", "kind_of_order_is_decided_in_this_method": true, "net_moment_μB_per_formula_unit": 0.0, "band_gap_with_spin_orbit_eV": 1.02, "dimensions_of_bonding": 3, "is_polar": false, "nearest_neighbours_Å": {"Np–O": 1.86, "Na–O": 2.46, "Rb–O": 3.06}, "neighbours": {"Rb": "12 O (6 at 3.06 and 6 at 3.08 Å) [RbO₁₂ cuboctahedron]", "Na": "6 O (2 at 2.46 and 4 at 2.47 Å) [NaO₆ octahedron]", "Np1": "6 O (2 at 1.87 and 4 at 2.10 Å, the nearest two 180° apart) [NpO₆ octahedron, uneven bonds]", "Np2": "6 O (2 at 1.86, 2 at 2.16 and 2 at 2.23 Å, the nearest two 180° apart) [NpO₆ octahedron, uneven bonds]", "O1 and O4": "2 Np at 2.10 to 2.23 Å (180° apart) and 4 Rb at 3.06 Å", "O2 and O3": "1 Np at 1.86 to 1.87 Å, 1 Na at 2.46 to 2.47 Å and 4 Rb at 3.08 Å"}, "shortest_distances_of_other_pairs_Å": {"Rb–Na": 3.75, "Rb–Np": 3.75}, "lowest_mixture_of_other_formulas": [{"formula": "Rb2NpO4", "space_group": "I4/mmm", "share_of_atoms": 0.525, "formation_energy_eV_per_atom": -2.655, "structure_is_from": "the Materials Project"}, {"formula": "Rb2Np2O7", "space_group": "Imma", "share_of_atoms": 0.275, "formation_energy_eV_per_atom": -2.801, "structure_is_by_analogy": true}, {"formula": "Na2NpO4", "space_group": "Pbam", "share_of_atoms": 0.175, "formation_energy_eV_per_atom": -2.627, "structure_is_by_analogy": true}, {"formula": "O2", "share_of_atoms": 0.025}], "energy_above_that_mixture_meV_per_atom": -21}, "notes_on_the_results": {"notes": ["The crystal's relaxation began in space group Im-3m with 20 atoms in the primitive cell, and didn't keep that symmetry.", "Through its 6 O, Na shares corners with 6 Np. Through its 6 O, each Np shares corners with 2 Na and 4 Np (Np–O–Np 180°). That count leaves out Rb.", "No other structure of this formula was found to lie lower.", "Occupations of the f shells' natural orbitals, out of 1 for each spin, with U = 1 eV on Np: Np2, majority 1.00, 0.54, 0.29, 0.25, 0.16 × 2, 0.08 and minority 0.47, 0.22, 0.20, 0.14, 0.13, 0.08, 0.00; Np1, 0.53, 0.32, 0.31, 0.23 × 2, 0.18, 0.00 in both spins. These 5f orbitals are found without spin–orbit coupling, which would mix them, so the real states are combinations of them.", "The electrons with a U may settle in several states, and this is the lowest that a search found in this cell. The orbitals with a U have less symmetry than the starting structure, and the atoms were free to follow.", "Whether the band gap is direct is left open, since the calculated cell is nearly 2 copies of a smaller one, whose bands it folds together."]}, "run_times": {"relaxation_and_ground_state": ["The learned potential PET-OMat, first guess at the structure, which DFT may not use (20 atoms): 7 s on 4 vCPUs (Intel Xeon).", "r²SCAN+U single point, 12 runs: from 18 s (20 atoms, 3×3×3 k-mesh, spin-polarised) to 2.7 min (40 atoms, 16 k-points, spin-polarised, light settings) on 4 vCPUs, summing to 14 min.", "r²SCAN+U single point, 6 runs (spin-polarised): from 17 s (20 atoms, 5×5×5 k-mesh) to 85 s (40 atoms, 16 k-points, light settings) on 16 vCPUs, summing to 5.8 min.", "r²SCAN+U search for the lowest filling of the orbitals, 3 runs (20 atoms, 2×2×2 k-mesh, spin-polarised, light settings): 33 s to 6.5 min each on 4 vCPUs (Intel Xeon), summing to 11 min.", "r²SCAN+U relaxation, 2 runs (20 atoms, 4×4×4 k-mesh, spin-polarised): 2.2 min (7 steps) and 2.5 min (6 steps) on 16 vCPUs (Intel Xeon).", "r²SCAN+U single point with band energies, 3 runs (20 atoms, spin-polarised): from 27 s (3×3×3 k-mesh, bands at 12 k-points) to 87 s (5×5×5 k-mesh, bands at 58 k-points) on 16 vCPUs (Intel Xeon), summing to 2.8 min.", "r²SCAN+U+SOC single point with band energies, 2 runs (20 atoms, 3×3×3 k-mesh): 3.2 min (bands at 12 k-points) and 9.7 min (with a search for the band edges over many further k-points) on 16 vCPUs (Intel Xeon).", "Together these used 8.6 vCPU-hours."]}}